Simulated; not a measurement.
{"step": "CH3C* → CH3* + C*", "face": "CoSi₂(111)", "about": "Part of a network of reactions for the thermal atomic layer deposition of CoSi2 on itself. The slab was cut from the crystal at rev-vdW-DF2's lattice (a = 5.349 Å), and is 10.7 Å thick, with its lowest 50% of atoms held and Si outermost. In rev-vdW-DF2 it had the lowest surface energy of 18 endings of 9 low-index faces that aren't polar, each in its smallest cell, at chemical potentials midway between those of the film's equilibria with its two neighbouring solids. In rev-vdW-DF2's tests of this slab with Cl, CO and an adatom, a finer k-mesh than the energies' moved an energy of adsorption by up to 0.02 eV (1.6%), a wider cell (where the site was the same) by 0.01 eV (1.2%), and more held layers by 0.09 eV (7.5%), where the percentages are of those energies' mean size.", "method": "Plane-wave PAW DFT in our DFT code. rev-vdW-DF2 made the structures and vibrations, from starts that learned potentials proposed, and r²SCAN+rVV10, optB88-vdW and RPBE are single points on those structures. optB88-vdW is close kin to rev-vdW-DF2, so their agreement shows little, and RPBE has no dispersion, so it binds large fragments too weakly. A star marks what is adsorbed. Each fragment is alone in its cell on a clean face, where a film that grows is crowded and rough. Energies are electronic, with no zero-point energy unless they say so. The slab is Co36Si72, with its lowest 54 atoms held, in a cell of 1.12 nm² by 27.5 Å, with a dipole correction. Its k-mesh is 2×2 shifted for structures and 3×3 shifted for energies, which are extrapolated from a Gaussian smearing of 0.2 eV. Each energy had a search for lower electronic states. rev-vdW-DF2's also tested for a magnet, and the other methods have spin only where it found one. Wavenumbers are with the slab held still, so by the reduced mass the stretch of a bond to one of its atoms is too low, by up to about half where that atom is much the lighter. Reactants and products are each at their lowest found, and apart, from runs that aren't among those timed here. Atoms count as bonded within 1.22 times the sum of their covalent radii plus 0.1 Å, and hollows of different stacking aren't told apart.", "search": "The learned potential PET-MAD began 18 scans and 40 guesses with the bonds half made, and refined the lowest, which it also tried at 24 other places. Another learned potential climbed from 32 copies of the lowest tops. DFT tried 3 of the lowest paths, and a lower one may exist. Moves between sites and conformers are taken to be faster than the step. One calculator jumped between all these structures, which is the likely cause of any warning on its trajectory's energy.", "known_errors": ["Against 15 barriers of small molecules on Ru, Rh, Ir and NiAl, derived from measurements (three are those of functionals that match molecular beams, one of them RPBE), the mean absolute error was 0.41 eV (46% of the mean size) in rev-vdW-DF2, 0.50 (55%) in r²SCAN+rVV10, 0.35 (39%) in optB88-vdW and 0.16 (18%) in RPBE. On average rev-vdW-DF2 put the 7 from the gas 0.56 eV (77%) too low, the 5 splittings on the surface 0.29 eV (31%) too low and the 3 recombinations 0.28 eV (22%) too high. In rev-vdW-DF2, 29 differences between them of over 0.2 eV (0.87 on average) were 58% off, and 86% had the right sign. So rev-vdW-DF2 missed our pass mark (0.2 eV and 25%, with differences under 50% off and 85% right in sign). RPBE met it. Trends between faces are barely tested. No measured case had a halogen, a precursor or a large ligand, or was on Mo or a silicide.", "A random 162 steps were searched again on PET-MAD alone, about three times as hard and from another seed. In rev-vdW-DF2 its top was over 0.1 eV lower (about 14% of a typical barrier) in 24, and that much higher in 11. Only 10 of the lower ones were converged saddles that lead to the products, and those were at most 0.5 eV lower.", "As a test of the program alone, VASP made r²SCAN+rVV10 single points on the same structures for 1099 steps of smaller fragments without spin. Its barriers differed from our DFT code's by a mean 0.004 eV (0.6% of their mean size), and by at most 0.03."], "outcome": "The top is a saddle that was converged on DFT's forces, with a negative curvature along its mode. DFT relaxations from its two sides gave the structures before and after it. Those could stop at 0.05 eV/Å, so either may be a shelf and no true minimum.", "top_above_the_reactants_eV": {"rev-vdW-DF2": 1.99, "r²SCAN+rVV10": 2.05, "optB88-vdW": 2.04, "RPBE": 2.27, "range": "0.28 eV, 13% of their mean size (0.06 eV without RPBE)"}, "reaction_energy_eV": {"rev-vdW-DF2": 0.55, "r²SCAN+rVV10": 0.49, "optB88-vdW": 0.52, "RPBE": 0.73, "range": "0.24 eV, 42% of their mean size (0.06 eV without RPBE)", "signs": "agree"}, "rates": {"about": "By transition-state theory, at kT/h over the highest in free energy of the top and the two sides, with no tunnelling, diffusion or count of equivalent paths. Where two fragments meet, a constant is per site, and is to be multiplied by both coverages. The adsorbate's atoms vibrate harmonically on a rigid slab, with imaginary modes and those under 50 cm⁻¹ raised to that, which understates the entropy of what is loosely bound.", "°C": [200, 300, 400], "forward": {"rev-vdW-DF2_zero_point_change_to_the_top_eV": -0.06, "rev-vdW-DF2_prefactor_over_the_top_at_300_°C_per_s": "2.0e+12", "log10_rate_constant_per_s": {"rev-vdW-DF2": [-8.3, -4.7, -2.1], "r²SCAN+rVV10": [-8.9, -5.2, -2.5], "optB88-vdW": [-8.8, -5.1, -2.5], "RPBE": [-11.3, -7.1, -4.2], "range": [3.0, 2.4, 2.1], "range_without_RPBE": [0.6, 0.5, 0.4]}}, "backward": {"rev-vdW-DF2_zero_point_change_to_the_top_eV": -0.03, "rev-vdW-DF2_prefactor_over_the_top_at_300_°C_per_s": "3.2e+12", "log10_rate_constant_per_s": {"rev-vdW-DF2": [-2.6, 0.1, 1.9], "r²SCAN+rVV10": [-3.8, -1.0, 1.1], "optB88-vdW": [-3.4, -0.6, 1.4], "RPBE": [-3.6, -0.8, 1.2], "range": [1.2, 1.1, 0.8], "range_without_RPBE": [1.2, 1.1, 0.8]}}}, "in_rev-vdW-DF2": {"apart": {"CH3C*": "C to 1 Co and 1 Si", "CH3*": "C to 1 Si", "C*": "C to 2 Co and 2 Si"}, "along_the_path": {"before": {"eV_against_the_top_on_the_structures_mesh": -1.71, "parting_C1–C2_Å": 1.52, "bonded": "C to 2 Co and 2 Si"}, "top": {"eV_against_the_top_on_the_structures_mesh": 0.0, "parting_C1–C2_Å": 2.01, "bonded": "C to 2 Co and 2 Si; C to 1 Co"}, "after": {"eV_against_the_top_on_the_structures_mesh": -1.45, "parting_C1–C2_Å": 3.73, "bonded": "C to 2 Co and 2 Si; C to 1 Si"}}, "at_the_top": {"bonds_to_the_slab_Å": {"C1–Co(s)": [1.82, 2.02], "C1–Si(s)": [1.85, 2.01], "C2–Co(s)": [2.19]}, "own_bonds_Å": {"C2–H3": 1.1, "C2–H4": 1.1, "C2–H5": 1.1}, "bader_charge_e": -1.45, "bader_charges_e": {"C1": -1.38, "C2": -0.18, "H3": 0.02, "H4": 0.04, "H5": 0.04}, "work_function_eV": {"clean": 5.15, "with_it": 4.75}, "d_band_centre_of_the_bonded_atoms_when_clean_eV": -1.26, "largest_move_of_a_slab_atom_Å": 1.24, "wavenumbers_cm-1": "414i 154 257 278 331 408 696 776 806 1162 1370 1395 2912 2987 3041", "structure_Å": "C1 0.00 0.00 -0.06; C2 -0.14 -1.13 1.59; H3 -0.98 -0.60 2.07; H4 0.83 -0.74 1.94; H5 -0.20 -2.19 1.87; Si(s) 1.35 -0.61 -1.42; Co(s) -0.55 -1.68 -0.49; Co(s) 1.23 1.53 -0.54; Si(s) -0.73 1.55 0.65"}}, "notes_on_the_results": {"doubts": ["C* moves an atom of the slab by 1.04 Å, so it doesn't simply lie on the face as that was cut.", "The top moves an atom of the slab by 1.24 Å, so it doesn't simply lie on the face as that was cut."]}, "run_times": ["a search for a fragment's poses with the learned potential PET-MAD (113 atoms): 216 s on 16 vCPUs (AMD EPYC).", "a search for a step's saddles with the learned potential PET-MAD (113 atoms): 2,778 s on 16 vCPUs (AMD EPYC).", "rev-vdW-DF2 search for a saddle and its ends in our DFT code, with the learned potential PET-MAD choosing the steps, 2 runs (113 atoms): 1,082 to 1,335 s each on 16 vCPUs (AMD EPYC).", "rev-vdW-DF2 relaxation of a slab in our DFT code (108 atoms): 32 s on 16 vCPUs (AMD EPYC).", "rev-vdW-DF2 single point on a slab in our DFT code, with a search for lower electronic states, 3 runs (108 to 113 atoms): 19 to 506 s each on 16 vCPUs (AMD EPYC).", "r²SCAN+rVV10 single point on a slab in our DFT code, with a search for lower electronic states, 2 runs (108 to 113 atoms): 115 to 272 s each on 16 vCPUs (AMD EPYC).", "optB88-vdW single point on a slab in our DFT code, with a search for lower electronic states, 2 runs (108 to 113 atoms): 45 to 91 s each on 16 vCPUs (AMD EPYC).", "RPBE single point on a slab in our DFT code, with a search for lower electronic states, 2 runs (108 to 113 atoms): 34 to 67 s each on 16 vCPUs (AMD EPYC).", "searches for saddles and their ends with a learned potential, and not DFT (113 atoms): 40 s on one shared H100.", "rev-vdW-DF2 force constants of an adsorbate by finite differences in our DFT code (113 atoms): 763 s on 16 vCPUs (AMD EPYC)."]}